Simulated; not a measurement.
{"step": "CH2CHC(O)CHCCC* + O* → CH2CC(O)CHCCC* + OH*", "face": "Ir(211)", "about": "Part of a network of reactions for the thermal atomic layer deposition of Ir on itself. The slab was cut from the crystal at rev-vdW-DF2's lattice (a = 3.859 Å), and is 8.5 Å thick, with its lowest 50% of atoms held. It has (111) terraces three atoms wide, between (100) steps. In rev-vdW-DF2's tests of this slab with Cl, CO and an adatom, a finer k-mesh than the energies' moved an energy of adsorption by up to 0.008 eV (0.4%), a wider cell (where the site was the same) by 0.009 eV (0.5%), and more held layers by 0.02 eV (1.2%), where the percentages are of those energies' mean size.", "method": "Plane-wave PAW DFT in our DFT code. rev-vdW-DF2 made the structures and vibrations, from starts that learned potentials proposed, and r²SCAN+rVV10, optB88-vdW and RPBE are single points on those structures. optB88-vdW is close kin to rev-vdW-DF2, so their agreement shows little, and RPBE has no dispersion, so it binds large fragments too weakly. A star marks what is adsorbed. Each fragment is alone in its cell on a clean face, where a film that grows is crowded and rough. Energies are electronic, with no zero-point energy unless they say so. The slab is Ir72, with its lowest 36 atoms held, in a cell of 1.09 nm² by 25 Å, with a dipole correction. Its k-mesh is 2×2 shifted for structures and 3×3 shifted for energies, which are extrapolated from a Gaussian smearing of 0.2 eV. Each energy had a search for lower electronic states. rev-vdW-DF2's also tested for a magnet, and the other methods have spin only where it found one. Wavenumbers are with the slab held still, so by the reduced mass the stretch of a bond to one of its atoms is too low, by up to about half where that atom is much the lighter. Reactants and products are each at their lowest found, and apart, from runs that aren't among those timed here. Atoms count as bonded within 1.22 times the sum of their covalent radii plus 0.1 Å, and hollows of different stacking aren't told apart.", "search": "The learned potential PET-MAD began 18 scans and 40 guesses with the bonds half made, and refined the lowest, which it also tried at 24 other places. Another learned potential climbed from 32 copies of the lowest tops. A second search began from a low pose of CH2CHC(O)CHCCC* that DFT had relaxed. DFT tried 4 of the lowest paths, and a lower one may exist. Moves between sites and conformers are taken to be faster than the step. One calculator jumped between all these structures, which is the likely cause of any warning on its trajectory's energy.", "known_errors": ["Against 15 barriers of small molecules on Ru, Rh, Ir and NiAl, derived from measurements (three are those of functionals that match molecular beams, one of them RPBE), the mean absolute error was 0.41 eV (46% of the mean size) in rev-vdW-DF2, 0.50 (55%) in r²SCAN+rVV10, 0.35 (39%) in optB88-vdW and 0.16 (18%) in RPBE. On average rev-vdW-DF2 put the 7 from the gas 0.56 eV (77%) too low, the 5 splittings on the surface 0.29 eV (31%) too low and the 3 recombinations 0.28 eV (22%) too high. In rev-vdW-DF2, 29 differences between them of over 0.2 eV (0.87 on average) were 58% off, and 86% had the right sign. So rev-vdW-DF2 missed our pass mark (0.2 eV and 25%, with differences under 50% off and 85% right in sign). RPBE met it. Trends between faces are barely tested. No measured case had a halogen, a precursor or a large ligand, or was on Mo or a silicide.", "A random 162 steps were searched again on PET-MAD alone, about three times as hard and from another seed. In rev-vdW-DF2 its top was over 0.1 eV lower (about 14% of a typical barrier) in 24, and that much higher in 11. Only 10 of the lower ones were converged saddles that lead to the products, and those were at most 0.5 eV lower.", "As a test of the program alone, VASP made r²SCAN+rVV10 single points on the same structures for 1099 steps of smaller fragments without spin. Its barriers differed from our DFT code's by a mean 0.004 eV (0.6% of their mean size), and by at most 0.03."], "outcome": "The top is a saddle that was converged on DFT's forces, with a negative curvature along its mode. DFT relaxations from its two sides gave the structures before and after it. Those could stop at 0.05 eV/Å, so either may be a shelf and no true minimum.", "top_above_the_reactants_eV": {"rev-vdW-DF2": 2.24, "r²SCAN+rVV10": 2.44, "optB88-vdW": 2.29, "RPBE": 2.07, "range": "0.37 eV, 16% of their mean size (0.20 eV without RPBE)"}, "reaction_energy_eV": {"rev-vdW-DF2": 0.36, "r²SCAN+rVV10": 0.43, "optB88-vdW": 0.37, "RPBE": 0.15, "range": "0.28 eV, 85% of their mean size (0.07 eV without RPBE)", "signs": "agree"}, "rates": {"about": "By transition-state theory, at kT/h over the highest in free energy of the top and the two sides, with no tunnelling, diffusion or count of equivalent paths. Where two fragments meet, a constant is per site, and is to be multiplied by both coverages. The adsorbate's atoms vibrate harmonically on a rigid slab, with imaginary modes and those under 50 cm⁻¹ raised to that, which understates the entropy of what is loosely bound.", "°C": [200, 300, 400], "forward": {"rev-vdW-DF2_zero_point_change_to_the_top_eV": -0.2, "rev-vdW-DF2_prefactor_over_the_top_at_300_°C_per_s": "4.2e+13", "log10_rate_constant_per_s": {"rev-vdW-DF2": [-8.3, -4.3, -1.6], "r²SCAN+rVV10": [-10.4, -6.1, -3.1], "optB88-vdW": [-8.8, -4.8, -2.0], "RPBE": [-6.4, -2.8, -0.3], "range": [4.0, 3.3, 2.8], "range_without_RPBE": [2.1, 1.8, 1.5]}}, "backward": {"rev-vdW-DF2_zero_point_change_to_the_top_eV": -0.18, "rev-vdW-DF2_prefactor_over_the_top_at_300_°C_per_s": "7.7e+12", "log10_rate_constant_per_s": {"rev-vdW-DF2": [-5.3, -2.1, 0.2], "r²SCAN+rVV10": [-6.7, -3.2, -0.8], "optB88-vdW": [-5.8, -2.5, -0.2], "RPBE": [-5.7, -2.4, -0.1], "range": [1.4, 1.1, 1.0], "range_without_RPBE": [1.4, 1.1, 1.0]}}}, "in_rev-vdW-DF2": {"apart": {"CH2CHC(O)CHCCC*": "C to 2 Ir (×2); C to 1 Ir (×4); O to 1 Ir", "O*": "O to 2 Ir", "CH2CC(O)CHCCC*": "C to 2 Ir (×4); C to 1 Ir (×2)", "OH*": "O to 2 Ir"}, "along_the_path": {"before": {"eV_against_the_top_on_the_structures_mesh": -0.92, "parting_C8–H9_Å": 1.11, "forming_H9–O13_Å": 2.34, "bonded": "C to 2 Ir (×3); C to 1 Ir (×3); O to 2 Ir"}, "top": {"eV_against_the_top_on_the_structures_mesh": 0.0, "parting_C8–H9_Å": 1.52, "forming_H9–O13_Å": 1.38, "bonded": "C to 2 Ir (×4); C to 1 Ir (×2); H to 1 Ir; O to 2 Ir"}, "after": {"eV_against_the_top_on_the_structures_mesh": -1.54, "parting_C8–H9_Å": 2.93, "forming_H9–O13_Å": 0.98, "bonded": "C to 2 Ir (×4); C to 1 Ir (×2); O to 2 Ir"}}, "at_the_top": {"bonds_to_the_slab_Å": {"C1–Ir(s)": [1.96, 2.01], "C2–Ir(s)": [2.06, 2.33], "C3–Ir(s)": [2.06, 2.25], "C4–Ir(s)": [2.24], "C8–Ir(s)": [2.15, 2.16], "H9–Ir(s)": [1.8], "C10–Ir(s)": [2.18], "O13–Ir(s)": [1.95, 2.17]}, "own_bonds_Å": {"C1–C2": 1.41, "C2–C3": 1.41, "C3–C4": 1.42, "C4–C6": 1.5, "C6–O7": 1.22, "C6–C8": 1.5, "C8–C10": 1.44}, "bader_charge_e": -1.43, "bader_charges_e": {"C1": -0.28, "C2": -0.22, "C3": -0.16, "C4": -0.07, "C6": 1.0, "O7": -1.06, "C8": -0.33, "C10": -0.08, "O13": -0.81}, "work_function_eV": {"clean": 5.53, "with_it": 5.75}, "d_band_centre_of_the_bonded_atoms_when_clean_eV": -2.04, "largest_move_of_a_slab_atom_Å": 0.18, "wavenumbers_cm-1": "1573i 74 128 149 189 211 228 229 276 310 341 388 399 429 439 499 516 519 606 638 662 715 747 788 880 923 942 1047 1088 1181 1246 1294 1413 1447 1490 1648 3013 3021 3111", "structure_Å": "C1 0.00 0.00 0.78; C2 0.35 1.33 0.48; C3 0.65 2.65 0.87; C4 -0.13 3.63 1.56; H5 -1.08 3.25 1.95; C6 0.32 4.83 2.34; O7 -0.20 5.08 3.42; C8 1.33 5.77 1.73; H9 2.67 5.05 1.82; C10 1.29 7.17 2.04; H11 2.19 7.78 1.91; H12 0.59 7.50 2.81; O13 3.86 4.40 1.54; Ir(s) -1.87 -0.15 0.06; Ir(s) 0.36 -1.80 0.10; Ir(s) -0.38 1.60 -1.44; Ir(s) 2.11 2.44 -0.57; Ir(s) -0.08 4.19 -0.61; Ir(s) 0.31 6.80 0.12; Ir(s) 2.48 5.12 0.03; Ir(s) 4.58 3.27 0.12"}}, "run_times": ["a search for a fragment's poses with the learned potential PET-MAD (84 atoms): 1,375 s on 16 vCPUs (Intel Xeon).", "a search for a step's saddles with the learned potential PET-MAD, 2 runs (85 atoms): 1,115 to 1,837 s each on 16 vCPUs (AMD EPYC).", "rev-vdW-DF2 search for a saddle and its ends in our DFT code, with the learned potential PET-MAD choosing the steps, 3 runs (85 atoms): 915 to 1,242 s each on 16 vCPUs (AMD EPYC).", "rev-vdW-DF2 relaxation of a slab in our DFT code (72 atoms): 37 s on 16 vCPUs (AMD EPYC).", "rev-vdW-DF2 single point on a slab in our DFT code, with a search for lower electronic states, 3 runs (72 to 85 atoms): 23 to 682 s each on 16 vCPUs (AMD EPYC, Intel Xeon).", "r²SCAN+rVV10 single point on a slab in our DFT code, with a search for lower electronic states, 2 runs (72 to 85 atoms): 120 to 209 s each on 16 vCPUs (AMD EPYC).", "optB88-vdW single point on a slab in our DFT code, with a search for lower electronic states, 2 runs (72 to 85 atoms): 48 to 163 s each on 16 vCPUs (AMD EPYC, Intel Xeon).", "RPBE single point on a slab in our DFT code, with a search for lower electronic states, 2 runs (72 to 85 atoms): 37 to 101 s each on 16 vCPUs (AMD EPYC, Intel Xeon).", "searches for saddles and their ends with a learned potential, and not DFT (85 atoms): 23 s on one shared H100.", "rev-vdW-DF2 force constants of an adsorbate by finite differences in our DFT code, 3 runs (85 atoms): 484 to 2,775 s each on 16 vCPUs (AMD EPYC, Intel Xeon)."]}